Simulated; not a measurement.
{"formula": "TiNbGe2Sb2", "space_group": "P4mm", "property": "Mössbauer parameters", "of": {"nucleus": "121Sb"}, "method": {"name": "r²SCAN", "program": "dft", "known_error": "In our tests its isomer shifts missed 16 measured ones by 0.5 mm/s on average, and its quadrupole couplings missed 83 measured ones of various elements, three of them Sb's, by 10% in the median."}, "notes": ["The parameters are for atoms at rest. Velocities are for the γ ray of 37.13 keV. The coupling is eQVzz, for the ground level's tabulated quadrupole moment Q of −543 mb (Stone, IAEA, INDC(NDS)-0833, 2021). A site's number counts its element's sites in the structure's order.", "The isomer shift is against InSb, from the density at the nucleus by a straight line that is fitted to the measured shifts of 16 sites. In our tests that line put InSb itself at +0.47 mm/s, and not at zero. How well it ranks similar crystals hasn't been tested.", "Spin–orbit coupling is left out, which can move the gradients at and beside Sb. In our tests it moved some heavy elements' by next to nothing, and Bi's in Bi₂Se₃ by over half."], "structure": {"cell": {"a": 3.712, "c": 8.252}, "sites": [["Ti", "1a", 0, 0, 0], ["Nb", "1b", 0.5, 0.5, 0.4923], ["Ge", "2c", 0.5, 0, 0.2441], ["Sb", "1a", 0, 0, 0.6364], ["Sb", "1b", 0.5, 0.5, 0.8649]], "relaxed_in": "r²SCAN", "starting_structure": "a calculated one from the Open Quantum Materials Database"}, "values": {"sites": {"Sb1": {"isomer_shift_mm_per_s": 0.55, "quadrupole_coupling_mm_per_s": -0.46, "Vzz_1e21_V_per_m2": 1.05, "asymmetry": 0, "Vzz_axis": "along c (towards a neighbouring Ti)"}, "Sb2": {"isomer_shift_mm_per_s": 0.11, "quadrupole_coupling_mm_per_s": -5.02, "Vzz_1e21_V_per_m2": 11.5, "asymmetry": 0, "Vzz_axis": "along c (towards a neighbouring Nb)"}}, "mean_isomer_shift_mm_per_s": 0.33}, "ground_state": {"method": "r²SCAN", "program": "dft", "energy_above_hull_meV_per_atom": 0, "magnetic_order": "none"}, "notes_on_the_results": {"notes": ["By Löwdin's projections, Sb1's valence shell holds 1.56 s and 3.35 p electrons, of which the p orbital along the axis of Vzz holds 1.13 electrons, and the two across it 1.11 each on average; Sb2's valence shell holds 1.63 s and 3.47 p electrons, of which the p orbital along the axis of Vzz holds 1.09 electrons, and the two across it 1.19 each on average. These counts move charge from anions to cations, so they compare only between sites with like neighbours, and to about 0.03 electron. In our tests an imbalance of under 0.2 electron followed the gradient poorly. In a few test crystals an s electron was worth about −19 mm/s of shift, and a p electron +1."]}, "run_times": {"this_property": ["r²SCAN single point with electric field gradients (6 atoms, 3,388 k-points): 19 s on 16 vCPUs (AMD EPYC).", "r²SCAN single point with electric field gradients (6 atoms, 1,620 k-points): 30 s on 4 vCPUs (AMD EPYC).", "r²SCAN single point (6 atoms, 768 k-points): 26 s on 4 vCPUs (AMD EPYC).", "Together these used 8.8 vCPU-minutes."]}}